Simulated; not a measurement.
{"formula": "CsCuPaSe3", "space_group": "Cmcm", "property": "electric field gradients and quadrupole couplings", "method": {"name": "r²SCAN+rVV10", "program": "dft", "known_error": "In our tests on 74 crystals, none a known magnet or with a U, 83 quadrupole couplings lay typically 10% from the measured ones, but small ones can be far off, and in four salts with nearly degenerate d orbitals Fe's Mössbauer splittings were mostly 1.6 to 3 times too large."}, "notes": ["The gradients are for atoms at rest. Vzz is the tensor's principal value of largest size. A coupling is the size of eQVzz/h, for the isotope's tabulated quadrupole moment Q (Stone, IAEA, INDC(NDS)-0833, 2021). A site's number counts its element's sites in the structure's order.", "Spin–orbit coupling is left out, which can move the gradients at and beside Pa. In our tests it moved some heavy elements' by next to nothing, and Bi's in Bi₂Se₃ by over half.", "The gradients are those of the magnetic state, whose order, uneven filling of the orbitals or slight distortion can give a site a gradient or an asymmetry that the structure's symmetry forbids. Where it makes a site's atoms differ, the largest is given. An NQR line leaves out the hyperfine field of that order, which would split it.", "The remaining notes are on the crystal's structure and ground state.", "Few compounds of Pa have been made, so a missing competing phase is likelier than usual.", "A partly filled 5f shell has several states in r²SCAN, and a calculation can end in one that is up to 0.1 eV per atom above the lowest, with another gap and another ranking of the magnetic orders.", "r²SCAN puts the filled 5f levels of protactinium too high and the empty ones too low, so the real gap may be much wider than r²SCAN's.", "With spin–orbit coupling a gap in r²SCAN+rVV10 is usually too narrow, so it needn't be nearer the real one than the gap without.", "r²SCAN+rVV10 can choose the wrong magnetic order, or give one to a crystal that really has none."], "caution": "Some of these results are doubtful; see the notes after them.", "structure": {"cell": {"a": 4.165, "b": 15.676, "c": 10.797}, "sites": [["Cs", "4c", 0, 0.2584, 0.25], ["Cu", "4c", 0, 0.534, 0.25], ["Pa", "4a", 0, 0, 0], ["Se", "4c", 0, 0.9439, 0.25], ["Se", "8f", 0, 0.3808, 0.5608]], "relaxed_in": "r²SCAN+rVV10", "starting_structure": "a calculated one from the Open Quantum Materials Database"}, "values": {"sites": {"Cs": {"Vzz_1e21_V_per_m2": 5.58, "asymmetry": 0.8, "isotope": "133Cs", "quadrupole_coupling_size_MHz": 0.463, "highest_NQR_line_MHz": 0.092}, "Cu": {"Vzz_1e21_V_per_m2": 0.33, "asymmetry": 0.57, "Vzz_axis": "along b", "isotope": "63Cu", "quadrupole_coupling_size_MHz": 1.73, "highest_NQR_line_MHz": 0.911}, "Pa": {"Vzz_1e21_V_per_m2": null}, "Se1": {"Vzz_1e21_V_per_m2": 10.1, "asymmetry": 0.7}, "Se2": {"Vzz_1e21_V_per_m2": 10.9, "asymmetry": 0.06}}}, "ground_state": {"method": "r²SCAN+rVV10", "program": "dft", "energy_above_hull_meV_per_atom": 0, "magnetic_order": "antiferromagnetic"}, "notes_on_the_results": {"notes": ["In 10²¹ V/m², Vzz comes out as +7.05 (asymmetry 0.95) at Pa. That isn't given as a value, since the f shell may be partly filled, and this calculation can't be relied on for which of its orbitals are filled.", "By Löwdin's projections, Cu's d orbitals hold 9.77 electrons, and dxy + dx²−y² − (dxz + dyz)/2 − dz² is −0.02, with z along the axis of Vzz. These counts move charge from anions to cations, so they compare only between sites with like neighbours, and to about 0.03 electron. A positive imbalance makes Vzz more positive, but uneven p orbitals, which aren't counted, often outweigh it.", "Where the asymmetry is near 1, Vzz's sign and axis say little.", "The remaining notes are on the crystal's structure and ground state.", "The ground state's moments on protactinium are the spins alone, without the orbital moments that spin–orbit coupling brings. The real moments on protactinium, and their order, may be quite different, or they may vanish.", "The ground state's band edges weren't searched for again with spin–orbit coupling, so its gap with that may be too wide."]}, "run_times": {"this_property": ["r²SCAN+rVV10 single point with electric field gradients (24 atoms, 60 k-points, spin-polarised): 2.7 min on 16 vCPUs (Intel Xeon).", "r²SCAN+rVV10 single point (24 atoms, 60 k-points, spin-polarised): 1.7 min on 16 vCPUs (AMD EPYC).", "Together these used 70 vCPU-minutes."]}}